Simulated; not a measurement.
{"formula": "Cs5Au4Br", "space_group": "Immm", "property": "Mössbauer parameters", "of": {"nucleus": "197Au"}, "method": {"name": "r²SCAN", "program": "dft", "known_error": "Those of linear gold(I) were 11 to 38% too small, and those of square-planar gold(III) up to 1.9 mm/s off, most of all where the measured one is near zero."}, "notes": ["Spin–orbit coupling is left out, which can move the gradients at and beside Au. In our tests it moved some heavy elements' by next to nothing, and Bi's in Bi₂Se₃ by over half.", "The line was fitted to shifts from −1.47 to +2.45 mm/s, so one outside that range may be further off.", "The remaining notes are on the crystal's structure and ground state.", "In an intermetallic compound, boride, carbide or silicide of a transition metal, the gap in r²SCAN can be too wide as well as too narrow."], "structure": {"cell": {"a": 5.145, "b": 7.282, "c": 25.798}, "sites": [["Cs", "2a", 0, 0, 0], ["Cs", "4i", 0, 0, 0.2001], ["Cs", "4i", 0, 0, 0.4001], ["Au", "4j", 0.5, 0, 0.1003], ["Au", "4j", 0.5, 0, 0.2996], ["Br", "2d", 0.5, 0, 0.5]], "relaxed_in": "r²SCAN", "starting_structure": "a calculated one from the Alexandria database"}, "values": {"sites": {"Au1": {"isomer_shift_mm_per_s": null, "quadrupole_splitting_mm_per_s": 0.0, "Vzz_1e21_V_per_m2": -0.044, "asymmetry": 0.23, "Vzz_axis": "along a"}, "Au2": {"isomer_shift_mm_per_s": null, "quadrupole_splitting_mm_per_s": 0.01, "Vzz_1e21_V_per_m2": 0.081, "asymmetry": 0.22, "Vzz_axis": "along c"}}}, "ground_state": {"method": "r²SCAN", "program": "dft", "energy_above_hull_meV_per_atom": 53, "magnetic_order": "none"}, "notes_on_the_results": {"notes": ["The parameters are for atoms at rest. Velocities are for the γ ray of 77.3 keV. The splitting has the sign of eQVzz, for the ground level's tabulated quadrupole moment Q of +547 mb (Stone, IAEA, INDC(NDS)-0833, 2021). A site's number counts its element's sites in the structure's order.", "At Au1 the isomer shift comes out as +8.55 mm/s.", "At Au2 the isomer shift comes out as +8.56 mm/s.", "By Löwdin's projections in the DFT code, Au1's d orbitals hold 9.84 electrons, and dxy + dx²−y² − (dxz + dyz)/2 − dz² is 0.00, with z along the axis of Vzz; Au2's d orbitals hold 9.84 electrons, and dxy + dx²−y² − (dxz + dyz)/2 − dz² is 0.00, with z along the axis of Vzz. These counts move charge from anions to cations, so they compare only between sites with like neighbours, and to about 0.03 electron. A positive imbalance makes Vzz more positive, but uneven p orbitals, which aren't counted, often outweigh it.", "The isomer shift is against a source in Pt, from the density at the nucleus by a straight line that is fitted to the measured shifts of 12 sites. It misses those by nearly a fifth of their range, so the shift isn't given as a value."]}, "run_times": {"this_property": ["r²SCAN single point with electric field gradients (10 atoms, 80 k-points): 15 s on 4 vCPUs (Intel Xeon).", "r²SCAN single point (10 atoms, 80 k-points): 47 s on 4 vCPUs (Intel Xeon).", "Together these used 4.1 vCPU-minutes."]}}